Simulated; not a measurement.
{"formula": "La3YS4", "space_group": "C2/m", "property": "relaxed structure and formation energy", "method": {"name": "r²SCAN", "program": "dft", "known_error": "On compounds other than oxides and halides in our tests, it missed measured formation enthalpies by 0.06 eV per atom and volumes by 1.6% on average. Its competing phases and elements may have used one too. Put on one zero, their energies agreed within 0.13 meV per atom in nine of ten, but about one magnetic run in fifty ended in another state."}, "notes": ["A learned potential took the relaxation's first steps, and DFT finished it. No distortion of lower symmetry was looked for, except any that an order of spins or orbitals brings, so the crystal may be unstable against one.", "The hull is built from a list of measured and predicted phases of these elements, in the same method. Most of those were relaxed by a learned potential and then loosely by DFT, which in a few left the potential's cell as it was.", "In our tests the cohesive energies of 22 transition metals missed by 0.4 eV per atom on average, and a compound carries its elements' errors in proportion.", "The states at the Fermi level are averaged over about 0.1 eV.", "A label such as La1 counts that element's sites, in the structure's order.", "The formation energy is relative to double hcp La, hcp Y (ferromagnetic in r²SCAN, unlike the real metal; the moments lower that metal by about 40 meV per Y atom) and orthorhombic S₈.", "Our list of phases has no other structure of this formula, so none was compared."], "values": {"formation_energy_eV_per_atom": -2.388, "energy_above_hull_meV_per_atom": 7, "cohesive_energy_eV_per_atom": 5.85, "band_gap_eV": 0.0, "states_at_fermi_level_per_eV_per_atom": 0.53, "unenhanced_sommerfeld_coefficient_mJ_per_K2_per_mol_of_atoms": 1.25, "density_g_per_cm3": 5.4, "volume_Å3_per_atom": 24.37, "magnetic_order": "none", "dimensions_of_bonding": 3, "is_polar": false, "nearest_neighbours_Å": {"Y–S": 2.79, "La–S": 2.92}, "neighbours": {"La1": "6 S at 2.92 Å [LaS₆ octahedron, angles 86 to 94°]", "La2": "6 S at 2.92 to 2.97 Å [LaS₆ octahedron, angles 85 to 92°]", "Y": "6 S (2 at 2.79 and 4 at 2.80 Å) [YS₆ octahedron, angles 86 to 94°]", "S1": "2 Y at 2.80 Å and 4 La (1 at 2.92, 1 at 2.93 and 2 at 2.97 Å)", "S2": "1 Y at 2.79 Å and 5 La (4 at 2.92 and 1 at 2.96 Å)"}, "lowest_mixture_of_other_formulas": [{"formula": "LaS", "space_group": "Fm-3m", "share_of_atoms": 0.5, "formation_energy_eV_per_atom": -2.435, "structure_is_from": "the Materials Project"}, {"formula": "LaYS2", "space_group": "R-3m", "share_of_atoms": 0.5, "formation_energy_eV_per_atom": -2.354, "structure_is_by_analogy": true}], "energy_above_that_mixture_meV_per_atom": 7}, "structure": {"cell": {"a": 13.63, "b": 4.092, "c": 7.101, "beta": 100.11}, "sites": [["La", "2a", 0, 0, 0], ["La", "4i", 0.2541, 0, 0.7531], ["Y", "2d", 0, 0.5, 0.5], ["S", "4i", 0.1173, 0, 0.3861], ["S", "4i", 0.3783, 0, 0.1398]], "relaxed_in": "r²SCAN", "before_relaxation": {"source": "a guess, made by putting other elements into another crystal's structure, and relaxing or resizing it with learned potentials", "space_group": "C2/m", "cell": {"a": 13.616, "b": 4.115, "c": 7.127, "beta": 100.05}, "sites": [["La", "2a", 0, 0, 0], ["La", "4i", 0.2534, 0, 0.7501], ["Y", "2d", 0, 0.5, 0.5], ["S", "4i", 0.1172, 0, 0.3854], ["S", "4i", 0.3774, 0, 0.1387]]}}, "notes_on_the_results": {"notes": ["Through its 6 S, La1 shares edges with 8 La and 4 Y, and corners with 6 La (La–S–La 174 to 175°). Through its 6 S, La2 shares edges with 9 La and 3 Y, and corners with 3 La (La–S–La 174 to 175°) and 3 Y. Through its 6 S, Y shares edges with 10 La and 2 Y, and corners with 6 La.", "The relaxed crystal is itself among the listed phases, one built by analogy with a form of Sm₃YS₄.", "No lower state came from starting with parallel or opposed spins."]}, "run_times": {"relaxation_and_ground_state": ["The learned potential PET-MAD, first guess at the structure, which DFT may not use (8 atoms): 16 s on 4 vCPUs (AMD EPYC).", "r²SCAN single point, 8 runs (8 atoms): from 12 s to 22 s (both of those: 160 k-points, spin-polarised, light settings) on 4 vCPUs (AMD EPYC), summing to 2.3 min.", "r²SCAN single point, 4 runs: from 8 s (8 atoms, 432 k-points) to 18 s (16 atoms, 96 k-points, spin-polarised, light settings) on 16 vCPUs (AMD EPYC), summing to 53 s.", "r²SCAN relaxation (8 atoms, 225 k-points, 4 steps): 11 s on 16 vCPUs (AMD EPYC).", "r²SCAN single point with band energies (8 atoms, 240 k-points, bands at 282 k-points): 16 s on 16 vCPUs (AMD EPYC).", "Together these used 31 vCPU-minutes."]}}